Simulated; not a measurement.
{"formula": "Be2Si2AsP3", "space_group": "C2", "property": "Pockels effect", "method": {"name": "r²SCAN perturbation theory for χ⁽²⁾, the Raman tensors, the Born charges and the vibrations at Γ, in a clamped cell at 0 K and at low optical frequency", "program": "The DFT code, with our own scripts for combining those by Veithen, Gonze and Ghosez's formula", "known_error": "In our tests on three crystals whose gaps in r²SCAN are under 1.5 eV, CdSe's r was 0.9 times the measured one, GaAs's 1.4 times, and CuCl's had the wrong sign."}, "notes": ["r is in Voigt's notation, with x along a, y along b and z normal to both. Symmetry gives the entries that aren't listed, and all change sign in the inverted crystal.", "Each largest value is over all polarisations of the light and directions of the field. The field's sense, which isn't given, is the one that makes r positive, and its parts' signs follow that.", "A field E changes the refractive index n by −n³rE/2.", "The electrons' and the ions' parts are given for the six largest entries only.", "The remaining notes are on the crystal's structure and ground state.", "The gap in r²SCAN is typically 20 to 30% too narrow, by our tests."], "structure": {"cell": {"a": 11.519, "b": 5.168, "c": 5.174, "beta": 116.53}, "sites": [["Be", "4c", 0.128, 0, 0.8702], ["Si", "4c", 0.1268, 0.4867, 0.3824], ["As", "2a", 0, 0.761, 0], ["P", "2b", 0, 0.2283, 0.5], ["P", "4c", 0.25, 0.2424, 0.2379]], "relaxed_in": "r²SCAN", "starting_structure": "a calculated one from the Open Quantum Materials Database"}, "values": {"largest_r_pm_per_V": 0.95, "largest_n3r_pm_per_V": 25.6, "largest_n3r_over_the_permittivity_along_the_field_pm_per_V": 2.54, "of_the_largest_r": {"light_polarised": "at θ = 70° from z and φ = 142° from x", "field": "at θ = 74° from z and φ = 144° from x", "electrons_part_pm_per_V": 1.3, "ions_part_pm_per_V": -0.36, "clamped_permittivity_along_the_field": 10.1, "vibrations_that_give_most": [{"frequency_cm-1": 560, "part_pm_per_V": -0.34, "kinetic_energy": "73% on Be and 18% on P"}, {"frequency_cm-1": 564, "part_pm_per_V": -0.19, "kinetic_energy": "76% on Be and 19% on P"}]}, "r_pm_per_V": {"r41": -0.62, "r52": -0.58, "r12": 0.58, "r61": 0.57, "r63": -0.56, "r43": -0.54, "r32": -0.54, "r22": -0.06}, "electrons_parts_pm_per_V": {"r41": -0.75, "r52": -0.74, "r12": 0.83, "r61": 0.84, "r63": -0.73, "r43": -0.75}, "ions_parts_pm_per_V": {"r41": 0.12, "r52": 0.15, "r12": -0.24, "r61": -0.27, "r63": 0.17, "r43": 0.2}, "refractive_indices_for_light_polarised": {"at θ = 3° from z and φ = 0° from x": 2.975, "along b": 2.985, "at θ = 87° from z and φ = 180° from x": 3.01}}, "ground_state": {"method": "r²SCAN", "program": "dft", "energy_above_hull_meV_per_atom": 4, "magnetic_order": "none"}, "notes_on_the_results": {"notes": ["The electrons' response keeps r²SCAN's own gap, which is about 1.4 eV on its k-mesh, though a mesh can miss the band edges. The cell is clamped, as above its acoustic resonances, so the part that a piezoelectric strain adds is left out.", "The product n³r is largest for about the same light and field as r.", "The ratio of n³r to the clamped permittivity along the field is largest for about the same light and field as r."]}, "run_times": {"this_property": ["r²SCAN DFPT Raman tensors and χ⁽²⁾ with their ground state (8 atoms, 5×5×5 k-mesh, 11×11×11 k-mesh for the density and further k-points of its own for the field's response): 4.8 min on 16 vCPUs (AMD EPYC).", "r²SCAN DFPT Γ-point phonons, permittivity and Born charges with their ground state (8 atoms, 144 k-points, 9×9×9 k-mesh for the density and further k-points of its own for the field's response): 47 s on 16 vCPUs (AMD EPYC).", "Together these used 90 vCPU-minutes."]}}